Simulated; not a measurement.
{"guest": "Nb", "face": "Mo(100)", "about": "Nb in place of Mo, from the face inwards. That bears on whether it gathers at the face of a growing film of Mo, or is buried in it.", "method": "Plane-wave PAW DFT in VASP 6.6.1, with its usual datasets at 450 eV. rev-vdW-DF2 made the structures, from the proposals of the learned potential PET-MAD. RPBE, BEEF-vdW and r²SCAN+rVV10 are single points on those, with all lengths scaled to each one's own lattice. The face is an ideal one, in a small cell with no other defect, and energies are electronic unless they say otherwise. The slab is Mo56, 9.3 Å thick with its lowest 16 atoms held, in a cell of 0.79 nm² by 22.9 Å. Its k-mesh is 3×3 for structures and 4×4 shifted for energies, which are extrapolated from a Gaussian smearing of 0.2 eV, and have a dipole correction. The slab's runs have no spin, and each state was tested for a magnet from one start in rev-vdW-DF2. Against rev-vdW-DF2's, lengths are +0.9% in RPBE, +0.6% in BEEF-vdW, +0.0% in r²SCAN+rVV10. The guest is counted from solid Nb, and the atom that it replaces from solid Mo.", "search": "One Mo atom was replaced in each of 4 of its planes. At each site, PET-MAD relaxed 32 starts up to 1.5 Å off the site, and DFT the lowest one or two that stayed within 2.4 Å of it and left the other atoms on theirs. Any structure in which whole planes of the film had slid was set aside, even if lower, since these values are for the unfaulted film. The guest may be lower between the atoms, on top of the face, or where a neighbour has filled the site, none of which is sought here, and nor is any barrier.", "known_errors": ["Our check against measurements, mostly quoted ones, had only lone atoms in pure metals, with no halogen and only two on a lattice site. It added the interstitials' zero-point energies. For the deepest H's energy against the enthalpy of solution in the bulk, in 14 cases (H), rev-vdW-DF2 was off by a mean 0.11 eV (24% of their mean size), and by 21% in the changes between them, which met our mark. The first figure is 42% in RPBE, 52% in BEEF-vdW and 23% in r²SCAN+rVV10. For the face's state against the deepest, beside the enthalpy of segregation, in 15 cases (C, S, Si and H), rev-vdW-DF2 was off by a mean 0.29 eV (23% of their mean size), and by 56% in the changes between them, which missed our mark. The first figure is 25% in RPBE, 25% in BEEF-vdW and 30% in r²SCAN+rVV10. Those on a lattice site were off by 0.70 eV (50%) and 0.75 eV (79%), against measurements that we had marked beforehand as weak.", "In random samples, the differences between a case's states and tops moved by a mean 0.01 eV (1% of their mean size) and at most 0.10 eV, in 174 cases, with two more k-points each way in rev-vdW-DF2. Lone atoms' formation energies then moved by a mean 0.01 eV (1% of their mean size) and at most 0.14 eV, in 171 cases. The Bader charges' grid wasn't tested.", "Our DFT code, a second code with its own datasets, differed on the energies between states and tops by a mean 0.02 eV (1% of their mean size) and at most 0.14 eV, in 122 cases, and in r²SCAN+rVV10 by a mean 0.02 eV (1% of their mean size) and at most 0.15 eV, in 122 cases. It didn't repeat the formation energies.", "On lattice sites, a larger slab moved those differences in rev-vdW-DF2 by a mean 0.11 eV (13% of their mean size) and at most 0.53 eV, in 18 cases, and the formation energies by a mean 0.09 eV (5% of their mean size) and at most 0.59 eV, in 20 cases.", "Between the atoms, a larger slab moved those differences in rev-vdW-DF2 by a mean 0.08 eV (4% of their mean size) and at most 0.37 eV, in 9 cases, and the formation energies by a mean 0.05 eV (4% of their mean size) and at most 0.20 eV, in 9 cases.", "With three times the starts, on the same potential, 1 of 119 states and 1 of 15 tops were new or over 0.05 eV lower."], "sites": [{"site_under_the_outermost_atoms_Å": 0.0, "the_guest_lies": "in the site", "formation_energy_eV": {"rev-vdW-DF2": -0.5, "RPBE": -0.47, "BEEF-vdW": -0.46, "r²SCAN+rVV10": -0.56, "range": "0.10 eV, 20% of their mean size", "signs": "agree"}, "energy_over_that_at_4.6_Å_eV": {"rev-vdW-DF2": -0.29, "RPBE": -0.26, "BEEF-vdW": -0.25, "r²SCAN+rVV10": -0.34, "range": "0.09 eV, 32% of their mean size", "signs": "agree"}, "in_rev-vdW-DF2": {"move_off_the_site_Å": 0.31, "height_over_the_clean_face's_outermost_atoms_Å": 0.11, "nearest_neighbours_Å": {"Mo": [2.58, 2.72, 2.73, 2.87, 2.91, 2.91, 3.13]}, "bader_charge_e": 0.39, "largest_move_of_a_film_atom_Å": 0.33, "it_and_its_neighbours_Å": "Nb 0.00 0.00 0.11; Mo 0.00 -2.06 -1.44; Mo 2.23 0.21 -1.44; Mo -2.23 0.21 -1.44; Mo 0.00 2.40 -1.46; Mo 2.25 -1.83 -0.01; Mo -2.26 -1.83 -0.01; Mo 0.00 0.19 -3.01"}}, {"site_under_the_outermost_atoms_Å": 1.4, "the_guest_lies": "in the site", "formation_energy_eV": {"rev-vdW-DF2": -0.21, "RPBE": -0.21, "BEEF-vdW": -0.22, "r²SCAN+rVV10": -0.23, "range": "0.02 eV, 9% of their mean size", "signs": "agree"}, "energy_over_that_at_4.6_Å_eV": {"rev-vdW-DF2": 0.0, "RPBE": -0.01, "BEEF-vdW": -0.01, "r²SCAN+rVV10": -0.01, "range": "0.01 eV, of values near zero", "signs": "too near zero to tell"}, "in_rev-vdW-DF2": {"move_off_the_site_Å": 0.03, "height_over_the_clean_face's_outermost_atoms_Å": -1.41, "nearest_neighbours_Å": {"Mo": [2.55, 2.72, 2.72, 2.74, 2.76, 2.76, 2.78, 2.87, 3.13, 3.13, 3.18, 3.18]}, "bader_charge_e": 0.55, "largest_move_of_a_film_atom_Å": 0.09, "it_and_its_neighbours_Å": "Nb 0.00 0.00 -1.41; Mo 2.12 0.00 0.00; Mo 0.25 -2.30 0.02; Mo 0.25 2.30 0.02; Mo -2.22 0.00 -3.02; Mo 0.03 -2.23 -3.04; Mo 0.03 2.23 -3.04; Mo 2.25 0.00 -3.05; Mo -2.48 0.00 0.03; Mo -2.19 -2.23 -1.43; Mo -2.19 2.24 -1.43; Mo 2.27 2.22 -1.44; Mo 2.27 -2.22 -1.44"}}, {"site_under_the_outermost_atoms_Å": 3.0, "the_guest_lies": "in the site", "formation_energy_eV": {"rev-vdW-DF2": -0.38, "RPBE": -0.37, "BEEF-vdW": -0.38, "r²SCAN+rVV10": -0.4, "range": "0.03 eV, 8% of their mean size", "signs": "agree"}, "energy_over_that_at_4.6_Å_eV": {"rev-vdW-DF2": -0.17, "RPBE": -0.16, "BEEF-vdW": -0.17, "r²SCAN+rVV10": -0.18, "range": "0.02 eV, 12% of their mean size", "signs": "agree"}, "in_rev-vdW-DF2": {"move_off_the_site_Å": 0.01, "height_over_the_clean_face's_outermost_atoms_Å": -3.02, "nearest_neighbours_Å": {"Mo": [2.74, 2.74, 2.75, 2.75, 2.75, 2.75, 2.75, 2.76, 3.05, 3.14, 3.14, 3.16, 3.16, 3.16]}, "bader_charge_e": 0.61, "largest_move_of_a_film_atom_Å": 0.03, "it_and_its_neighbours_Å": "Nb 0.00 0.00 -3.02; Mo -2.23 0.00 -1.42; Mo 2.24 0.00 -4.60; Mo -0.01 -2.24 -4.60; Mo -0.01 2.24 -4.60; Mo -0.03 -2.24 -1.42; Mo -0.03 2.24 -1.42; Mo -2.25 0.00 -4.61; Mo 2.25 0.00 -1.42; Mo 0.21 0.00 0.02; Mo 2.22 -2.23 -3.02; Mo 2.22 2.23 -3.02; Mo -2.24 -2.23 -3.02; Mo -2.24 2.23 -3.02; Mo -0.01 0.00 -6.18"}}, {"site_under_the_outermost_atoms_Å": 4.6, "the_guest_lies": "in the site", "formation_energy_eV": {"rev-vdW-DF2": -0.21, "RPBE": -0.21, "BEEF-vdW": -0.21, "r²SCAN+rVV10": -0.22, "range": "0.01 eV, 5% of their mean size", "signs": "agree"}, "in_rev-vdW-DF2": {"move_off_the_site_Å": 0.01, "height_over_the_clean_face's_outermost_atoms_Å": -4.59, "nearest_neighbours_Å": {"Mo": [2.73, 2.74, 2.74, 2.74, 2.75, 2.75, 2.75, 2.75, 3.15, 3.16, 3.16, 3.16, 3.16, 3.17]}, "bader_charge_e": 0.56, "largest_move_of_a_film_atom_Å": 0.02, "it_and_its_neighbours_Å": "Nb 0.00 0.00 -4.59; Mo -2.24 0.00 -3.01; Mo 0.00 2.24 -3.01; Mo 0.00 -2.24 -3.01; Mo 2.25 0.00 -3.02; Mo -2.24 0.00 -6.18; Mo 0.00 -2.24 -6.18; Mo 0.00 2.24 -6.18; Mo 2.24 0.00 -6.18; Mo 0.00 0.00 -7.73; Mo 2.23 -2.23 -4.59; Mo 2.23 2.23 -4.59; Mo -2.23 -2.23 -4.59; Mo -2.23 2.23 -4.59; Mo 0.02 0.00 -1.42"}}], "doubts": ["Some of these results are doubtful; see the notes after them."], "notes_on_the_results": {"doubts": ["The state at 0.0 Å has a whole plane of the film shifted sideways by 0.3 Å, so its energy may depend on the slab's size."]}, "run_times": ["rev-vdW-DF2 single points on a crystal at several volumes in VASP, 2 runs (1 atoms): 353 to 382 s each on 16 vCPUs (AMD EPYC).", "RPBE single points on a crystal at several volumes in VASP, 2 runs (1 atoms): 25 s each on 16 vCPUs (AMD EPYC, Intel Xeon).", "BEEF-vdW single points on a crystal at several volumes in VASP, 2 runs (1 atoms): 380 to 420 s each on 16 vCPUs (AMD EPYC).", "r²SCAN+rVV10 single points on a crystal at several volumes in VASP, 2 runs (1 atoms): 94 to 96 s each on 16 vCPUs (AMD EPYC).", "a search with the learned potential PET-MAD, 5 runs (56 atoms): 62 to 89 s each on 16 vCPUs (AMD EPYC).", "rev-vdW-DF2 relaxation of a slab in VASP, with the learned potential PET-MAD choosing the steps, 8 runs (56 atoms): 1,686 to 4,635 s each on 16 vCPUs (AMD EPYC, Intel Xeon).", "rev-vdW-DF2 single point on a slab in VASP, with Bader's charges by critic2, 5 runs (56 atoms): 1,117 to 1,787 s each on 16 vCPUs (AMD EPYC, Intel Xeon).", "RPBE, BEEF-vdW and r²SCAN+rVV10 single points on a slab in VASP, 5 runs (56 atoms): 3,098 to 6,201 s each on 16 vCPUs (AMD EPYC, Intel Xeon).", "rev-vdW-DF2 test for spin in VASP, 5 runs (56 atoms): 3,007 to 21,552 s each on 16 vCPUs (AMD EPYC, Intel Xeon)."]}